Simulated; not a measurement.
{"formula": "TaAl5", "space_group": "P6_322", "property": "electric field gradients and quadrupole couplings", "method": {"name": "r²SCAN", "program": "dft", "known_error": "In our tests on 74 crystals, 83 quadrupole couplings of various elements lay typically 10% from the measured ones, and within 25% four times in five, though small ones can be far off."}, "notes": ["The gradients are for atoms at rest. Vzz is the tensor's principal value of largest size. A coupling is the size of eQVzz/h, for the isotope's tabulated quadrupole moment Q (Stone, IAEA, INDC(NDS)-0833, 2021). A site's number counts its element's sites in the structure's order.", "Spin–orbit coupling is left out, which can move the gradients at and beside Ta. In our tests it moved some heavy elements' by next to nothing, and Bi's in Bi₂Se₃ by over half."], "caution": "Some of these results are doubtful; see the notes after them.", "values": {"sites": {"Ta": {"Vzz_1e21_V_per_m2": 9.98, "asymmetry": 0.0, "isotope": "181Ta", "quadrupole_coupling_size_MHz": 765, "highest_NQR_line_MHz": 164}, "Al1": {"Vzz_1e21_V_per_m2": 2.44, "asymmetry": 0.0, "Vzz_axis": "along c", "isotope": "27Al", "quadrupole_coupling_size_MHz": 8.64, "highest_NQR_line_MHz": 2.59}, "Al2": {"Vzz_1e21_V_per_m2": 2.08, "asymmetry": 0.0, "Vzz_axis": "along c", "isotope": "27Al", "quadrupole_coupling_size_MHz": 7.39, "highest_NQR_line_MHz": 2.22}, "Al3": {"Vzz_1e21_V_per_m2": -3.74, "asymmetry": 0.51, "Vzz_axis": "at 17° to its shortest bond (to Ta)", "isotope": "27Al", "quadrupole_coupling_size_MHz": 13.3, "highest_NQR_line_MHz": 3.81}}}, "structure": {"cell": {"a": 4.964, "c": 8.964}, "sites": [["Ta", "2c", "1/3", "2/3", 0.25], ["Al", "2b", 0, 0, 0.25], ["Al", "2d", "1/3", "2/3", 0.75], ["Al", "6g", 0.664, 0, 0]], "relaxed_in": "r²SCAN", "starting_structure": "a calculated one from the Alexandria database"}, "ground_state": {"method": "r²SCAN", "program": "dft", "energy_above_hull_meV_per_atom": 61, "magnetic_order": "none"}, "notes_on_the_results": {"notes": ["By Löwdin's projections, Al1's p orbital along the axis of Vzz holds 0.60 electrons, and the two across it 0.76 each on average; Al2's p orbital along the axis of Vzz holds 0.64 electrons, and the two across it 0.78 each on average; Al3's p orbital along the axis of Vzz holds 0.84 electrons, and the two across it 0.63 each on average. These counts move charge from anions to cations, so they compare only between sites with like neighbours, and to about 0.03 electron. In our tests such counts followed large changes of a gradient, but not always those of about 10%.", "At Ta, a coarser mesh of k-points may change the gradient by up to a quarter, or by 0.04 × 10²¹ V/m² where it is small."]}, "run_times": {"this_property": ["r²SCAN single point with electric field gradients (12 atoms, 1,183 k-points): 6 s on 16 vCPUs (AMD EPYC).", "r²SCAN single point with electric field gradients (12 atoms, 600 k-points): 11 s on 4 vCPUs (AMD EPYC).", "r²SCAN single point (12 atoms, 600 k-points): 15 s on 4 vCPUs (AMD EPYC).", "Together these used 3.3 vCPU-minutes."]}}